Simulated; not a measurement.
{"formula": "BaNdZn3GaO7", "space_group": "P6_3mc", "property": "Raman spectrum", "method": {"name": "harmonic modes at Γ, from force constants, Born charges and Raman tensors by perturbation theory in r²SCAN, with Placzek's formula for a powder's areas at 532 nm and 300 K, off resonance", "program": "Our DFT code, with our own scripts for the modes, their symmetries and their areas", "known_error": "In our tests on 40 insulators, half of 110 measured Raman lines were met within 1.4%, and nine in ten within 7%; none of those crystals had an imaginary mode at Γ."}, "notes": ["Strongest means of largest area. Widths aren't calculated, and a narrow line may stand taller.", "A mode whose frequency is imaginary or zero has no Raman strength.", "Only a few kinds of bond are examined in naming a mode's motion, so it may also stretch others.", "Polar modes are given at their transverse frequencies, with only the Raman area that is scattered within about 15 cm⁻¹ of those. Their longitudinal and oblique waves scatter at other frequencies, and are left out of the lines, the total and the shares.", "A negative frequency is an imaginary one.", "Our tests of these vibrations against measurement had no crystal with a partly filled 4f shell in the core.", "Stability away from Γ wasn't calculated.", "The remaining notes are on the crystal's structure and ground state.", "Nd is calculated as trivalent, with its 4f electrons held in the core, so their moment and levels are left out. Its PAW file is pslibrary's, regenerated with an added f projector that was set by agreement with VASP.", "The gap in r²SCAN is usually too narrow, but the 4f levels that are left out, above all Pr's and Tb's, can really lie inside a wide gap, and make the real one narrower still."], "caution": "Some of these results are doubtful; see the notes after them.", "values": {"lines_allowed_by_symmetry": 34, "strongest_line_cm-1": null, "strongest_line_percent_of_area": null, "strongest_line_efficiency_1e-9_per_cm_per_sr": null, "total_efficiency_1e-9_per_cm_per_sr": null, "lines": [{"frequency_cm-1": -6, "symmetry": "E2", "area_percent_of_strongest": null, "kinetic_energy_and_motion": "Ba 77%"}, {"frequency_cm-1": 16, "symmetry": "E1", "area_percent_of_strongest": null, "kinetic_energy_and_motion": "Ba 56%, O 32%"}, {"frequency_cm-1": 72, "symmetry": "E2", "area_percent_of_strongest": null, "kinetic_energy_and_motion": "Nd 46%, Zn 20%"}, {"frequency_cm-1": 84, "symmetry": "E2", "area_percent_of_strongest": null, "kinetic_energy_and_motion": "Zn 40%, O 29%, Ga 20%"}, {"frequency_cm-1": 94, "symmetry": "E1", "area_percent_of_strongest": null, "kinetic_energy_and_motion": "Zn 44%, O 33%"}, {"frequency_cm-1": 102, "symmetry": "A1", "area_percent_of_strongest": null, "kinetic_energy_and_motion": "Ba 70%"}, {"frequency_cm-1": 104, "symmetry": "E2", "area_percent_of_strongest": null, "kinetic_energy_and_motion": "Zn 72%"}, {"frequency_cm-1": 114, "symmetry": "E1", "area_percent_of_strongest": null, "kinetic_energy_and_motion": "O 41%, Nd 27%, Zn 21%"}, {"frequency_cm-1": 140, "symmetry": "E1", "area_percent_of_strongest": null, "kinetic_energy_and_motion": "Zn 79%"}, {"frequency_cm-1": 154, "symmetry": "A1", "area_percent_of_strongest": null, "kinetic_energy_and_motion": "Nd 61%, Ga 19%"}, {"frequency_cm-1": 156, "symmetry": "E2", "area_percent_of_strongest": null, "kinetic_energy_and_motion": "Zn 50%, O 48%"}, {"frequency_cm-1": 176, "symmetry": "E2", "area_percent_of_strongest": null, "kinetic_energy_and_motion": "O 63%, Nd 16%"}, {"frequency_cm-1": 198, "symmetry": "E1", "area_percent_of_strongest": null, "kinetic_energy_and_motion": "O 38%, Zn 31%, Nd 30%"}, {"frequency_cm-1": 216, "symmetry": "E1", "area_percent_of_strongest": null, "kinetic_energy_and_motion": "Zn 42%, Ga 29%, O 28%"}, {"frequency_cm-1": 230, "symmetry": "A1", "area_percent_of_strongest": null, "kinetic_energy_and_motion": "Zn 84%"}, {"frequency_cm-1": 238, "symmetry": "A1", "area_percent_of_strongest": null, "kinetic_energy_and_motion": "O 81%"}, {"frequency_cm-1": 242, "symmetry": "E2", "area_percent_of_strongest": null, "kinetic_energy_and_motion": "Zn 54%, O 19%, Nd 18%"}, {"frequency_cm-1": 260, "symmetry": "A1", "area_percent_of_strongest": null, "kinetic_energy_and_motion": "Zn 53%, Ga 35%"}, {"frequency_cm-1": 274, "symmetry": "E2", "area_percent_of_strongest": null, "kinetic_energy_and_motion": "O 46%, Ga 36%, Zn 15%"}, {"frequency_cm-1": 275, "symmetry": "E1", "area_percent_of_strongest": null, "kinetic_energy_and_motion": "O 47%, Ga 24%, Zn 22%"}, {"frequency_cm-1": 390, "symmetry": "E2", "area_percent_of_strongest": null, "kinetic_energy_and_motion": "O 90%; stretches Zn–O"}, {"frequency_cm-1": 397, "symmetry": "E1", "area_percent_of_strongest": null, "kinetic_energy_and_motion": "O 88%; stretches Zn–O"}, {"frequency_cm-1": 435, "symmetry": "E2", "area_percent_of_strongest": null, "kinetic_energy_and_motion": "O 90%; stretches Zn–O"}, {"frequency_cm-1": 435, "symmetry": "E1", "area_percent_of_strongest": null, "kinetic_energy_and_motion": "O 91%; stretches Zn–O"}, {"frequency_cm-1": 439, "symmetry": "A1", "area_percent_of_strongest": null, "kinetic_energy_and_motion": "O 89%; stretches Zn–O"}, {"frequency_cm-1": 478, "symmetry": "E2", "area_percent_of_strongest": null, "kinetic_energy_and_motion": "O 88%; stretches Zn–O"}, {"frequency_cm-1": 485, "symmetry": "E1", "area_percent_of_strongest": null, "kinetic_energy_and_motion": "O 90%; stretches Zn–O"}, {"frequency_cm-1": 558, "symmetry": "E2", "area_percent_of_strongest": null, "kinetic_energy_and_motion": "O 95%; stretches Zn–O"}, {"frequency_cm-1": 560, "symmetry": "A1", "area_percent_of_strongest": null, "kinetic_energy_and_motion": "O 93%; stretches Ga–O and Zn–O"}, {"frequency_cm-1": 564, "symmetry": "E1", "area_percent_of_strongest": null, "kinetic_energy_and_motion": "O 97%; stretches Zn–O"}, {"frequency_cm-1": 599, "symmetry": "A1", "area_percent_of_strongest": null, "kinetic_energy_and_motion": "O 98%"}, {"frequency_cm-1": 623, "symmetry": "E1", "area_percent_of_strongest": null, "kinetic_energy_and_motion": "O 86%; stretches Ga–O"}, {"frequency_cm-1": 628, "symmetry": "E2", "area_percent_of_strongest": null, "kinetic_energy_and_motion": "O 88%; stretches Ga–O"}, {"frequency_cm-1": 689, "symmetry": "A1", "area_percent_of_strongest": null, "kinetic_energy_and_motion": "O 98%; stretches Ga–O"}], "optical_modes_by_where_symmetry_allows_them": {"Raman": "13E2", "Raman and infrared": "9A1 + 12E1", "neither Raman nor infrared": "3A2 + 10B1 + 3B2"}, "mean_electronic_permittivity": 3.81}, "structure": {"cell": {"a": 6.419, "c": 10.514}, "sites": [["Ba", "2b", "1/3", "2/3", 0], ["Nd", "2b", "1/3", "2/3", 0.3438], ["Zn", "6c", 0.1692, 0.8308, 0.6562], ["Ga", "2a", 0, 0, 0.4068], ["O", "2a", 0, 0, 0.2282], ["O", "6c", 0.1549, 0.8451, 0.4673], ["O", "6c", 0.4945, 0.5055, 0.199]], "relaxed_in": "r²SCAN", "starting_structure": "a calculated one from the Open Quantum Materials Database"}, "ground_state": {"method": "r²SCAN", "program": "our DFT code", "energy_above_hull_meV_per_atom": 5, "magnetic_order_without_4f_moments": "none"}, "notes_on_the_results": {"notes": ["Its lines under 50 cm⁻¹ aren't counted among the strongest, in the shares or in the efficiencies. They lie close to the laser's own line, and their areas go nearly as the inverse square of an unsure frequency. As calculated, and in percent of the strongest line above 50 cm⁻¹, the area is 445 at 16 cm⁻¹.", "By the unsettled areas, the line of largest area above 50 cm⁻¹, at 689 cm⁻¹ and of symmetry A1, has an efficiency of 35.6 × 10⁻⁹ per cm and steradian, and 19% of the area of all the transverse lines above 50 cm⁻¹. Together, they have 186 × 10⁻⁹ per cm and steradian.", "No strongest line or area counts as a value, since the structure is unstable as calculated.", "In the vibration at 689 cm⁻¹, with the largest move of an atom taken as 0.1 Å, the first-order changes of length include +0.01 to +0.10 Å for Ga–O (1.84 to 1.88 Å long, and changing most at 1.84), −0.03 to 0.00 Å for Zn–O (1.92 to 2.03 Å long, and changing most at 1.99) and −0.07 to 0.00 Å for Nd–O (2.35 to 2.37 Å long, and changing most at 2.37).", "For the three strongest lines above 50 cm⁻¹ by the unsettled areas, the sites with at least 15% of the kinetic energy are: O2 (96%) in the A1 line at 689 cm⁻¹; O3 (76%) in the E1 line at 485 cm⁻¹; Ba (70%) in the A1 line at 102 cm⁻¹. An element's sites are numbered in the structure's order.", "With a least direct gap of only 2.77 eV in r²SCAN, the Raman strengths are rough, and in our test a gap of 1.2 eV gave ZnO the wrong strongest line. They grow fast as a gap narrows, so any error in the gap shows in them, and a laser of 2.33 eV that is near the real gap, or above it, gives other strengths, by resonance.", "An imaginary frequency means that in r²SCAN the crystal would distort along that vibration. Moving the atoms along the vibration at 95i cm⁻¹ would lower the space group to P31c.", "The polar mode at 16 cm⁻¹ is so soft that a small error in the forces would move it far.", "An imaginary mode, B2 at 95i cm⁻¹, isn't Raman-active, and so isn't among the lines."]}, "run_times": {"this_property": ["Our DFT code, r²SCAN DFPT Γ-point phonons, permittivity and Born charges with their ground state (26 atoms, 75 k-points, 144-point k-mesh for the field's response in a reduced basis): 38 min on 16 vCPUs (Intel Xeon).", "Our DFT code, r²SCAN DFPT Raman tensors and χ⁽²⁾ with their ground state (26 atoms, 48 k-points, 144-point k-mesh for the field's response in a reduced basis): 52 min on 16 vCPUs (Intel Xeon).", "Together these used 24 vCPU-hours."]}}